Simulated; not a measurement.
{"formula": "W3MnB3", "space_group": "Cmcm", "property": "electric field gradients and quadrupole couplings", "method": {"name": "r²SCAN", "program": "dft", "known_error": "In our tests on 74 crystals, none a known magnet or with a U, 83 quadrupole couplings lay typically 10% from the measured ones, but small ones can be far off, and in four salts with nearly degenerate d orbitals Fe's Mössbauer splittings were mostly 1.6 to 3 times too large."}, "notes": ["The gradients are for atoms at rest. Vzz is the tensor's principal value of largest size. A coupling is the size of eQVzz/h, for the isotope's tabulated quadrupole moment Q (Stone, IAEA, INDC(NDS)-0833, 2021). A site's number counts its element's sites in the structure's order.", "Spin–orbit coupling is left out, which can move the gradients at and beside W. In our tests it moved some heavy elements' by next to nothing, and Bi's in Bi₂Se₃ by over half.", "We haven't compared a gradient at W1 and W2 with measurement, so the known error doesn't cover it.", "The gradients are those of the magnetic state, whose order, uneven filling of the orbitals or slight distortion can give a site a gradient or an asymmetry that the structure's symmetry forbids. Where it makes a site's atoms differ, the largest is given. An NQR line leaves out the hyperfine field of that order, which would split it.", "The remaining notes are on the crystal's structure and ground state.", "A non-collinear magnetic order, of which none was calculated, may be lower.", "r²SCAN can give a metal moments that are too large, or that the real one lacks, and can choose the wrong order."], "caution": "Some of these results are doubtful; see the notes after them.", "structure": {"cell": {"a": 3.154, "b": 8.494, "c": 10.918}, "sites": [["W", "4c", 0, 0.0057, 0.25], ["W", "8f", 0, 0.294, 0.1077], ["Mn", "4a", 0, 0, 0], ["B", "4c", 0, 0.7138, 0.25], ["B", "8f", 0, 0.4073, 0.607]], "relaxed_in": "r²SCAN", "starting_structure": "a calculated one, made by putting other elements into a structure from the Materials Project or the Crystallography Open Database and relaxing it with the learned potential PET-OMat"}, "values": {"sites": {"W1": {"Vzz_1e21_V_per_m2": -12.5, "asymmetry": 0.22}, "W2": {"Vzz_1e21_V_per_m2": 8.76, "asymmetry": 0.67}, "Mn": {"Vzz_1e21_V_per_m2": 1.07, "asymmetry": 0.74, "isotope": "55Mn", "quadrupole_coupling_size_MHz": 8.53, "highest_NQR_line_MHz": 2.36}, "B1": {"Vzz_1e21_V_per_m2": -0.24, "asymmetry": 0.28, "Vzz_axis": "along a", "isotope": "11B", "quadrupole_coupling_size_MHz": 0.232, "highest_NQR_line_MHz": 0.117}, "B2": {"Vzz_1e21_V_per_m2": -0.49, "asymmetry": 0.33, "Vzz_axis": "along a", "isotope": "11B", "quadrupole_coupling_size_MHz": 0.48, "highest_NQR_line_MHz": 0.244}}}, "ground_state": {"method": "r²SCAN", "program": "dft", "energy_above_hull_meV_per_atom": 34, "magnetic_order": "ferromagnetic", "kind_of_order_is_decided_in_this_method": false}, "notes_on_the_results": {"notes": ["By Löwdin's projections, B1's p orbital along the axis of Vzz holds 0.93 electrons, and the two across it 0.88 each on average; B2's p orbital along the axis of Vzz holds 0.96 electrons, and the two across it 0.90 each on average. These counts move charge from anions to cations, so they compare only between sites with like neighbours, and to about 0.03 electron. In our tests an imbalance of under 0.2 electron followed the gradient poorly.", "At W1, W2 and Mn, a coarser mesh of k-points may change the gradient by up to a quarter, or by 0.04 × 10²¹ V/m² where it is small.", "The remaining notes are on the crystal's structure and ground state.", "The magnetic order is undecided, since the lowest states are too close to rank with confidence."]}, "run_times": {"this_property": ["r²SCAN single point with electric field gradients, 2 runs (14 atoms, spin-polarised): 39 s (648 k-points) and 64 s (1,280 k-points) on 16 vCPUs (AMD EPYC).", "r²SCAN single point (14 atoms, 648 k-points, spin-polarised): 52 s on 16 vCPUs (AMD EPYC).", "Together these used 41 vCPU-minutes."]}}